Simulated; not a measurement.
{"formula": "Na3Li3MgBr8", "space_group": "R-3m", "property": "effective masses", "method": {"name": "r²SCAN+rVV10 without spin–orbit coupling or phonons, as the bare bands' conductivity masses, averaged over each edge's carriers at 300 K", "program": "The DFT code and BoltzTraP2 26.3.1", "known_error": "In our tests against HSE06 with spin–orbit coupling, r²SCAN's mean masses were 8% off for the electrons of 12 semiconductors and 13% off for the holes of nine, which were mostly too light."}, "notes": ["A carrier's mass is the harmonic mean over directions.", "The distance to the next band is the least at one k-point, among the states within 0.1 eV of the edge.", "Spin–orbit coupling splits a degenerate valence top, and can make the holes' density-of-states mass lighter.", "The remaining notes are on the crystal's structure and ground state.", "The gap of a halide in r²SCAN+rVV10 is typically 25 to 35% too narrow, by our tests."], "structure": {"cell": {"a": 7.891, "c": 20.053}, "sites": [["Na", "9d", 0.5, 0, 0.5], ["Li", "9e", 0.5, 0, 0], ["Mg", "3a", 0, 0, 0], ["Br", "6c", 0, 0, 0.2566], ["Br", "18h", 0.1631, 0.8369, 0.0751]], "relaxed_in": "r²SCAN+rVV10", "starting_structure": "a calculated one from the Alexandria database"}, "values": {"electron_mass_mₑ": 0.34, "electron_masses_by_direction_mₑ": {"in the ab plane": 0.35, "along c": 0.34}, "electron_density_of_states_mass_mₑ": 0.34, "effective_density_of_conduction_states_at_300_K_per_cm3": 4.9e+18, "conduction_bottom_at": "Γ", "distance_to_the_next_conduction_band_eV": 0.96, "hole_mass_mₑ": 2.2, "hole_masses_by_direction_mₑ": {"in the ab plane": 1.6, "along c": 6.8}, "hole_density_of_states_mass_mₑ": 6.1, "effective_density_of_valence_states_at_300_K_per_cm3": 3.8e+20, "valence_top_at": "Γ", "distance_to_the_next_valence_band_eV": 0.0}, "ground_state": {"method": "r²SCAN+rVV10", "program": "dft", "energy_above_hull_meV_per_atom": 8, "magnetic_order": "none"}, "notes_on_the_results": {"notes": ["Two bands meet at the valence top, to within 5 meV."]}, "run_times": {"this_property": ["r²SCAN+rVV10 single point with band energies (15 atoms, 3×3×3 k-mesh, bands at 24 k-points): 16 s on 4 vCPUs (Intel Xeon).", "r²SCAN+rVV10 single point with band energies, 5 runs (15 atoms, 3×3×3 k-mesh): from 8 s (bands at 62 k-points) to 26 s (bands at 320 k-points) on 16 vCPUs (Intel Xeon), summing to 65 s.", "BoltzTraP2, band interpolation and Boltzmann transport (15 atoms, 12 bands, 447 irreducible k-points): 17 s on 4 vCPUs (Intel Xeon).", "Together these used 20 vCPU-minutes."]}}